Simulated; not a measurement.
{"formula": "Rb6ZnTe4", "space_group": "P6_3mc", "property": "relaxed structure and formation energy", "method": {"name": "r²SCAN+rVV10", "program": "dft"}, "notes": ["A learned potential took the relaxation's first steps, and DFT finished it. No distortion of lower symmetry was looked for, except any that an order of spins or orbitals brings, so the crystal may be unstable against one.", "The values with spin–orbit coupling rest on a further run, with no atom moved. All the others leave it out.", "The hull is built from a list of measured and predicted phases of these elements, in the same method. Most of those were relaxed by a learned potential and then loosely by DFT, which in a few left the potential's cell as it was.", "A label such as Rb1 counts that element's sites, in the structure's order.", "The formation energy is relative to bcc Rb, hcp Zn and trigonal Te.", "Our list of phases has no other structure of this formula, so none was compared.", "The gap in r²SCAN+rVV10 is typically 20 to 30% too narrow, by our tests.", "With spin–orbit coupling a gap in r²SCAN+rVV10 is usually too narrow, so it needn't be nearer the real one than the gap without."], "structure": {"cell": {"a": 11.233, "c": 8.55}, "sites": [["Rb", "6c", 0.1478, 0.8522, 0], ["Rb", "6c", 0.4774, 0.5226, 0.3089], ["Zn", "2b", "1/3", "2/3", 0.694], ["Te", "2b", "1/3", "2/3", 0.0131], ["Te", "6c", 0.1995, 0.8005, 0.5948]], "relaxed_in": "r²SCAN+rVV10", "before_relaxation": {"source": "a guess, made by putting other elements into another crystal's structure, and relaxing or resizing it with learned potentials", "space_group": "P6_3mc", "cell": {"a": 11.271, "c": 8.684}, "sites": [["Rb", "6c", 0.1476, 0.8524, 0], ["Rb", "6c", 0.4763, 0.5237, 0.3105], ["Zn", "2b", "1/3", "2/3", 0.6974], ["Te", "2b", "1/3", "2/3", 0.013], ["Te", "6c", 0.1996, 0.8004, 0.5995]]}}, "values": {"formation_energy_eV_per_atom": -1.132, "energy_above_hull_meV_per_atom": 0, "cohesive_energy_eV_per_atom": 2.65, "band_gap_eV": 1.72, "gap_is_direct": true, "least_direct_gap_eV": 1.72, "density_g_per_cm3": 3.87, "volume_Å3_per_atom": 42.47, "magnetic_order": "none", "formation_energy_with_spin_orbit_eV_per_atom": -1.127, "band_gap_with_spin_orbit_eV": 1.55, "least_direct_gap_with_spin_orbit_eV": 1.55, "dimensions_of_bonding": 3, "is_polar": true, "nearest_neighbours_Å": {"Zn–Te": 2.73, "Rb–Te": 3.58}, "neighbours": {"Rb1": "4 Te (2 at 3.58 and 2 at 3.61 Å) [RbTe₄, with angles of 76, 105, 107 and 140°]", "Rb2": "6 Te at 3.65 to 4.08 Å, 1 Zn at 3.81 Å and 2 Rb at 4.00 Å [RbTe₆ octahedron, uneven bonds, angles 69 to 102°]", "Zn": "4 Te (1 at 2.73 and 3 at 2.74 Å) [ZnTe₄ tetrahedron]", "Te1": "1 Zn at 2.73 Å and 9 Rb (3 at 3.61, 3 at 3.78 and 3 at 4.08 Å)", "Te2": "1 Zn at 2.74 Å and 7 Rb at 3.58 to 3.76 Å"}, "lowest_mixture_of_other_formulas": [{"formula": "Rb2Te", "space_group": "Pnma", "share_of_atoms": 0.545, "formation_energy_eV_per_atom": -1.198, "structure_is_from": "the Materials Project"}, {"formula": "Rb2ZnTe2", "space_group": "Ibam", "share_of_atoms": 0.455, "formation_energy_eV_per_atom": -1.038, "structure_is_by_analogy": true}], "energy_above_that_mixture_meV_per_atom": -7}, "notes_on_the_results": {"notes": ["The relaxed crystal is itself among the listed phases, one built by analogy with a form of Rb₆HgSe₄.", "No moments survive from a start with parallel spins.", "The band gap is direct, at Γ."], "on_the_method": {"known_error": "On compounds with a large volume per atom in our tests, it missed measured formation enthalpies by 0.06 eV per atom and volumes by 1.7% on average. Its competing phases and elements may have used any of our builds. Put on one zero, their energies agreed within 0.13 meV per atom in nine of ten, but about one magnetic run in fifty ended in another state."}}, "run_times": {"relaxation_and_ground_state": ["The learned potential PET-MAD, first guess at the structure, which DFT may not use (22 atoms): 13 s on 4 vCPUs (Intel Xeon).", "r²SCAN+rVV10 single point, 2 runs (22 atoms, 12 k-points): 25 s and 58 s (spin-polarised) on 4 vCPUs (Intel Xeon).", "r²SCAN+rVV10 relaxation, 2 runs (22 atoms): 21 s (12 k-points, 6 steps) and 29 s (80 k-points, 2 steps) on 16 vCPUs (Intel Xeon).", "r²SCAN+rVV10 single point with band energies (22 atoms, 12 k-points, bands at 28 k-points): 37 s on 16 vCPUs (Intel Xeon).", "r²SCAN+rVV10 single point with band energies (22 atoms, 12 k-points, bands at 4 k-points): 32 s on 4 vCPUs (Intel Xeon).", "r²SCAN+rVV10+SOC single point with band energies, 2 runs (22 atoms, 12 k-points): 60 s (bands at 9 k-points) and 62 s (with a search for the band edges over many further k-points) on 16 vCPUs (Intel Xeon).", "Together these used 64 vCPU-minutes."]}}